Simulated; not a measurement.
{"formula": "BaSe", "space_group": "Fm-3m", "property": "relaxed structure and ground state", "method": {"name": "LAK", "program": "VASP 6.6.1", "in_general": "The crystal is relaxed with density functional theory in VASP, a plane-wave PAW code, using LAK, a meta-GGA functional, with spin. DFT starts from a learned potential's guess (PET-MAD or PET-OMat) where that lies near the starting structure, and from the starting structure too where the guess goes far. A few collinear magnetic orders are tried wherever a moment survives, and the relaxation keeps the starting symmetry unless such an order lowers it. All this is at 0 K, for perfectly ordered crystals, without zero-point energy, spin–orbit coupling, a Hubbard U or long-range dispersion forces. VASP gives the energies, forces and stresses, and our own optimiser moves the atoms and the cell, with the stress corrected for the finite cutoff."}, "structure": {"cell": {"a": 6.714}, "sites": [["Ba", "4a", 0, 0, 0], ["Se", "4b", 0.5, 0.5, 0.5]], "relaxed_in": "LAK", "starting_structure": "a measured one from the Crystallography Open Database", "before_relaxation": {"space_group": "Fm-3m", "cell": {"a": 6.6}, "sites": [["Ba", "4a", 0, 0, 0], ["Se", "4b", 0.5, 0.5, 0.5]]}}, "values": {"volume_Å3_per_atom": 37.83, "density_g_per_cm3": 4.75, "formation_energy_eV_per_atom": -2.325, "band_gap_eV": 2.54, "least_direct_gap_eV": 2.74, "magnetic_order": "none"}, "measured": ["Measured at an unlisted temperature: a = 6.600 Å (Wyckoff, Crystal Structures, volume 1, 1963; COD 9008601). The relaxed volume is 5.3% larger."], "notes_on_the_results": {"notes": ["Relaxed BaSe: space group Fm-3m, 2 atoms in the primitive cell, 37.83 Å³ per atom, 4.75 g/cm³", "Neighbours: Ba has 6 Se at 3.36 Å [BaSe₆ octahedron]. Se has 6 Ba at 3.36 Å.", "Formation energy: −2.325 eV per atom, from bcc Ba (space group Im-3m) and trigonal Se (space group P3_121).", "Magnetism: no moments survive from a start with parallel spins.", "Band gap (LAK): 2.54 eV, indirect, from Γ to X. The least direct gap is 2.74 eV, at X."]}, "run_times": {"this_calculation": ["VASP, LAK single point (2 atoms, 4×4×4 k-mesh, spin-polarised, light settings): 24 s on 4 vCPUs (AMD EPYC).", "The learned potential PET-OMat, finite-difference Hessian to precondition DFT's relaxation, 2 runs (2 atoms): 8 to 11 s each on 4 vCPUs (AMD EPYC).", "VASP, LAK relaxation, 2 runs (2 atoms, 3 steps): 58 s (7×7×7 k-mesh) and 61 s (4×4×4 k-mesh) on 4 vCPUs.", "VASP, LAK single point with band energies (2 atoms, 5×5×5 k-mesh, bands at 71 k-points): 96 s on 4 vCPUs (AMD EPYC).", "Together these used 17 vCPU-minutes."]}}